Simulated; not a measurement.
{"formula": "LiSrAlSb2", "space_group": "P3m1", "property": "Bader charges", "method": {"name": "r²SCAN+rVV10, with Bader's analysis of the density", "program": "our DFT code", "known_error": "In our tests on over 100 crystals, our DFT code's and VASP's mean charges of an element differed by 0.01 e in the median, and by about 0.3 e at most, in perchlorates, where our DFT code's match a calculation with all the electrons."}, "notes": ["Sites are numbered by element in the order of the structure's list, and are given only where an element's atoms differ by 0.05 e or more.", "A Bader charge is not an oxidation state: in a salt it's usually smaller, and in an alloy it also counts how the atoms share the space.", "Our own script averages the atoms' charges, and gives any maximum of the density on a bond between two like atoms of a non-metal or metalloid to those atoms.", "The values leave out spin–orbit coupling.", "The remaining notes are on the crystal's structure and ground state.", "The ground state's two gaps alone don't show whether spin–orbit coupling has inverted the bands.", "With spin–orbit coupling a gap in r²SCAN+rVV10 is usually too narrow, unless the bands are inverted, so it needn't be nearer the real one than the gap without."], "caution": "The crystal's structure or ground state is in some doubt; see the notes after the results.", "structure": {"cell": {"a": 4.538, "c": 7.779}, "sites": [["Li", "1a", 0, 0, 0], ["Sr", "1b", "1/3", "2/3", 0.3409], ["Al", "1c", "2/3", "1/3", 0.7644], ["Sb", "1a", 0, 0, 0.6301], ["Sb", "1c", "2/3", "1/3", 0.0984]], "relaxed_in": "r²SCAN+rVV10", "starting_structure": "a calculated one from the Materials Project"}, "values": {"mean_charges_e": {"Li": 0.86, "Sr": 1.41, "Al": 1.61, "Sb": -1.94}, "charges_of_unlike_sites_e": {"Sb1": -1.84, "Sb2": -2.04}, "mean_basin_volumes_Å3": {"Li": 3.8, "Sr": 20.7, "Al": 12.4, "Sb": 50.9}}, "ground_state": {"method": "r²SCAN+rVV10", "program": "our DFT code", "energy_above_hull_meV_per_atom": 41, "magnetic_order": "none"}, "notes_on_the_results": {"notes": ["The remaining notes are on the crystal's structure and ground state.", "The crystal lies 41 meV per atom above another structure of this formula, one from our own calculations in space group P2/m.", "In r²SCAN+rVV10, a gap as narrow as this crystal's is often half the real one, or less."]}, "run_times": {"this_property": ["Our DFT code, r²SCAN+rVV10 single point with Bader charges (5 atoms, 320 k-points): 20 s on 4 vCPUs (Intel Xeon)."]}}